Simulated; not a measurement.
{"formula": "TiRhCu", "space_group": "Pnma", "property": "relaxed structure and formation energy", "method": {"name": "r²SCAN", "program": "dft", "known_error": "On alloys and other crystals with few anions or none in our tests, it missed measured formation enthalpies by 0.05 eV per atom and volumes by 1.5% on average. Its competing phases and elements may have used any of our builds. Put on one zero, their energies agreed within 0.13 meV per atom in nine of ten, but about one magnetic run in fifty ended in another state."}, "notes": ["A learned potential took the relaxation's first steps, and DFT finished it. No distortion of lower symmetry was looked for, except any that an order of spins or orbitals brings, so the crystal may be unstable against one.", "The hull is built from a list of measured and predicted phases of these elements, in the same method. Most of those were relaxed by a learned potential and then loosely by DFT, which in a few left the potential's cell as it was.", "In our tests the cohesive energies of 22 transition metals missed by 0.4 eV per atom on average, and a compound carries its elements' errors in proportion.", "The states at the Fermi level are averaged over about 0.1 eV.", "The formation energy is relative to ω-Ti (lower in r²SCAN than its usual form), fcc Rh and fcc Cu.", "Our list of phases has no other structure of this formula, so none was compared."], "values": {"formation_energy_eV_per_atom": -0.514, "energy_above_hull_meV_per_atom": 34, "cohesive_energy_eV_per_atom": 5.19, "band_gap_eV": 0.0, "states_at_fermi_level_per_eV_per_atom": 0.59, "unenhanced_sommerfeld_coefficient_mJ_per_K2_per_mol_of_atoms": 1.38, "density_g_per_cm3": 8.62, "volume_Å3_per_atom": 13.76, "magnetic_order": "none", "dimensions_of_bonding": 3, "is_polar": false, "nearest_neighbours_Å": {"Ti–Rh": 2.55, "Cu–Cu": 2.58}, "neighbours": {"Ti": "5 Rh (1 at 2.55, 3 at 2.57 and 1 at 2.62 Å), 5 Cu (2 at 2.69, 1 at 2.71 and 2 at 2.72 Å) and 2 Ti at 3.06 Å", "Rh": "5 Ti (1 at 2.55, 3 at 2.57 and 1 at 2.62 Å), 5 Cu (1 at 2.65, 2 at 2.74 and 2 at 2.79 Å) and 2 Rh at 3.00 Å", "Cu": "2 Cu at 2.58 Å, 5 Rh (1 at 2.65, 2 at 2.74 and 2 at 2.79 Å) and 5 Ti (2 at 2.69, 1 at 2.71 and 2 at 2.72 Å) [cuboctahedron]"}, "lowest_mixture_of_other_formulas": [{"formula": "TiRhCu2", "space_group": "I4/mmm", "share_of_atoms": 0.667, "formation_energy_eV_per_atom": -0.415, "structure_is_from": "Alexandria"}, {"formula": "TiRh", "space_group": "Cmcm", "share_of_atoms": 0.333, "formation_energy_eV_per_atom": -0.814, "structure_is_by_analogy": true}], "energy_above_that_mixture_meV_per_atom": 34}, "structure": {"cell": {"a": 5.169, "b": 4.077, "c": 7.837}, "sites": [["Ti", "4c", 0.1696, 0.25, 0.0936], ["Rh", "4c", 0.1761, 0.25, 0.4217], ["Cu", "4c", 0.0783, 0.25, 0.7533]], "relaxed_in": "r²SCAN", "before_relaxation": {"source": "a calculated one from the Alexandria database", "space_group": "Pnma", "cell": {"a": 5.21, "b": 4.126, "c": 7.907}, "sites": [["Ti", "4c", 0.1696, 0.25, 0.0933], ["Rh", "4c", 0.1771, 0.25, 0.4216], ["Cu", "4c", 0.0778, 0.25, 0.7532]]}}, "notes_on_the_results": {"notes": ["No lower state came from starting with parallel or opposed spins."]}, "run_times": {"relaxation_and_ground_state": ["The learned potential PET-MAD, first guess at the structure, which DFT may not use (12 atoms): 17 s on 4 vCPUs (AMD EPYC).", "r²SCAN single point, 9 runs (12 atoms): from 15 s (210 k-points, light settings) to 71 s (210 k-points, spin-polarised, light settings) on 4 vCPUs (Intel Xeon), summing to 6.7 min.", "r²SCAN single point, 3 runs (spin-polarised, light settings): from 11 s (12 atoms, 210 k-points) to 48 s (24 atoms, 120 k-points) on 16 vCPUs, summing to 80 s.", "r²SCAN relaxation (12 atoms, 240 k-points, 7 steps): 14 s on 16 vCPUs (AMD EPYC).", "r²SCAN single point with band energies (12 atoms, 280 k-points, bands at 240 k-points): 9 s on 16 vCPUs (AMD EPYC).", "Together these used 55 vCPU-minutes."]}}